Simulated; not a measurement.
{"formula": "LiHgRhF6", "space_group": "P-31c", "property": "relaxed structure and formation energy", "method": {"name": "r²SCAN", "program": "dft", "known_error": "On oxides and halides in our tests, it missed measured formation enthalpies by 0.07 eV per atom and volumes by 1% on average. Its competing phases and elements may have used any of our builds. Put on one zero, their energies agreed within 0.13 meV per atom in nine of ten, but about one magnetic run in fifty ended in another state."}, "notes": ["A learned potential took the relaxation's first steps, and DFT finished it. No distortion of lower symmetry was looked for, except any that an order of spins or orbitals brings, so the crystal may be unstable against one.", "The values with spin–orbit coupling rest on a further run, with no atom moved. All the others leave it out.", "The hull is built from a list of measured and predicted phases of these elements, in the same method. Most of those were relaxed by a learned potential and then loosely by DFT, which in a few left the potential's cell as it was.", "In our tests the cohesive energies of 22 transition metals missed by 0.4 eV per atom on average, and a compound carries its elements' errors in proportion.", "The formation energy is relative to bcc Li, solid Hg, fcc Rh and F₂ molecules.", "Our list of phases has no other structure of this formula, so none was compared.", "In our tests on compounds of Rh, Ir, Pd, Pt or Au with oxygen or a halogen, the gap in r²SCAN was typically 30 to 50% narrower than HSE06's, which may itself be too wide."], "structure": {"cell": {"a": 5.173, "c": 9.952}, "sites": [["Li", "2c", "1/3", "2/3", 0.25], ["Hg", "2b", 0, 0, 0], ["Rh", "2d", "2/3", "1/3", 0.25], ["F", "12i", 0.0045, 0.3591, 0.64]], "relaxed_in": "r²SCAN", "before_relaxation": {"source": "a calculated one from the Alexandria database", "space_group": "P-31c", "cell": {"a": 5.292, "c": 10.076}, "sites": [["Li", "2c", "1/3", "2/3", 0.25], ["Hg", "2b", 0, 0, 0], ["Rh", "2d", "2/3", "1/3", 0.25], ["F", "12i", 0.0071, 0.3618, 0.6398]]}}, "values": {"formation_energy_eV_per_atom": -2.064, "energy_above_hull_meV_per_atom": 0, "cohesive_energy_eV_per_atom": 3.48, "band_gap_eV": 1.9, "gap_is_direct": false, "least_direct_gap_eV": 1.94, "density_g_per_cm3": 6.11, "volume_Å3_per_atom": 12.81, "magnetic_order": "none", "formation_energy_with_spin_orbit_eV_per_atom": -2.058, "band_gap_with_spin_orbit_eV": 1.83, "least_direct_gap_with_spin_orbit_eV": 1.85, "dimensions_of_bonding": 3, "is_polar": false, "nearest_neighbours_Å": {"Rh–F": 1.98, "Li–F": 2.01, "Hg–F": 2.31}, "neighbours": {"Li": "6 F at 2.01 Å [LiF₆ octahedron, angles 82 to 93°]", "Hg": "6 F at 2.31 Å [HgF₆ octahedron]", "Rh": "6 F at 1.98 Å [RhF₆ octahedron, angles 84 to 92°]", "F": "1 Rh at 1.98 Å, 1 Li at 2.01 Å and 1 Hg at 2.31 Å"}, "shortest_distances_of_other_pairs_Å": {"Li–Rh": 2.99, "Li–Hg": 3.89, "Hg–Rh": 3.89}, "lowest_mixture_of_other_formulas": [{"formula": "LiRhF4", "space_group": "I4_1/a", "share_of_atoms": 0.667, "formation_energy_eV_per_atom": -2.281, "structure_is_by_analogy": true}, {"formula": "HgF2", "space_group": "Fm-3m", "share_of_atoms": 0.333, "formation_energy_eV_per_atom": -1.614, "structure_is_from": "the Materials Project"}], "energy_above_that_mixture_meV_per_atom": -5}, "notes_on_the_results": {"notes": ["Through its 6 F, Li shares edges with 3 Rh, and corners with 6 Hg. Through its 6 F, Hg shares corners with 6 Li and 6 Rh. Through its 6 F, Rh shares edges with 3 Li, and corners with 6 Hg.", "The relaxed crystal is itself among the listed phases, one from Alexandria.", "No moments survive from a start with parallel spins.", "The band gap is indirect, from Γ to a point near k = (0.66, −0.31, 0.3). The least direct gap lies at Γ. Here k is in the reciprocal axes of the conventional cell."]}, "run_times": {"relaxation_and_ground_state": ["The learned potential PET-MAD, first guess at the structure, which DFT may not use (18 atoms): 13 s on 4 vCPUs (AMD EPYC).", "r²SCAN single point, 3 runs (18 atoms): from 8 s (32 k-points) to 25 s (48 k-points, spin-polarised) on 4 vCPUs (Intel Xeon), summing to 57 s.", "r²SCAN relaxation (18 atoms, 48 k-points, 4 steps): 17 s on 4 vCPUs (Intel Xeon).", "r²SCAN single point with band energies (18 atoms, 48 k-points, bands at 52 k-points): 4 s on 16 vCPUs (AMD EPYC).", "r²SCAN single point with band energies, 2 runs (18 atoms, 48 k-points): 18 s (bands at 15 k-points) and 19 s (bands at 21 k-points) on 4 vCPUs (Intel Xeon).", "r²SCAN+SOC single point with band energies (18 atoms, 32 k-points, bands at 10 k-points): 8 s on 16 vCPUs (AMD EPYC).", "Together these used 11 vCPU-minutes."]}}